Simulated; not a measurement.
{"formula": "ZrTeS4", "space_group": "Pmn2_1", "property": "relaxed structure and formation energy", "method": {"name": "r²SCAN+rVV10", "program": "dft", "known_error": "On layered crystals in our tests, it missed measured formation enthalpies by 0.08 eV per atom and volumes by 1.9% on average. Its competing phases and elements may have used any of our builds. Put on one zero, their energies agreed within 0.13 meV per atom in nine of ten, but about one magnetic run in fifty ended in another state."}, "notes": ["A learned potential took the relaxation's first steps, and DFT finished it. No distortion of lower symmetry was looked for, except any that an order of spins or orbitals brings, so the crystal may be unstable against one.", "The values with spin–orbit coupling rest on a further run, with no atom moved. All the others leave it out.", "The hull is built from a list of measured and predicted phases of these elements, in the same method. Most of those were relaxed by a learned potential and then loosely by DFT, which in a few left the potential's cell as it was.", "In our tests the cohesive energies of 22 transition metals missed by 0.4 eV per atom on average, and a compound carries its elements' errors in proportion.", "A label such as S1 counts that element's sites, in the structure's order.", "The formation energy is relative to ω-Zr (lower in r²SCAN+rVV10 than its usual form), trigonal Te and orthorhombic S₈.", "Our list of phases has no other structure of this formula, so none was compared.", "The gap in r²SCAN+rVV10 is typically 20 to 30% too narrow, by our tests."], "caution": "Some of these results are doubtful; see the notes after them.", "structure": {"cell": {"a": 3.726, "b": 6.572, "c": 11.794}, "sites": [["Zr", "2a", 0, 0.0858, 0], ["Te", "2a", 0, 0.4154, 0.5008], ["S", "2a", 0, 0.0768, 0.3793], ["S", "2a", 0, 0.4085, 0.8753], ["S", "2a", 0, 0.7638, 0.1257], ["S", "2a", 0, 0.75, 0.6214]], "relaxed_in": "r²SCAN+rVV10", "before_relaxation": {"source": "a calculated one from the Open Quantum Materials Database", "space_group": "Pmn2_1", "cell": {"a": 3.729, "b": 6.589, "c": 13.091}, "sites": [["Zr", "2a", 0, 0.0293, 0], ["Te", "2a", 0, 0.4713, 0.5003], ["S", "2a", 0, 0.1343, 0.3898], ["S", "2a", 0, 0.3515, 0.8863], ["S", "2a", 0, 0.7065, 0.1139], ["S", "2a", 0, 0.8064, 0.6105]]}}, "values": {"formation_energy_eV_per_atom": -0.853, "energy_above_hull_meV_per_atom": 106, "cohesive_energy_eV_per_atom": 4.32, "band_gap_eV": 1.33, "gap_is_direct": true, "least_direct_gap_eV": 1.33, "density_g_per_cm3": 3.99, "volume_Å3_per_atom": 24.06, "magnetic_order": "none", "formation_energy_with_spin_orbit_eV_per_atom": -0.846, "band_gap_with_spin_orbit_eV": 1.23, "least_direct_gap_with_spin_orbit_eV": 1.23, "dimensions_of_bonding": 2, "is_polar": true, "nearest_neighbours_Å": {"Zr–S": 2.58, "Te–S": 2.62}, "neighbours": {"Zr": "6 S (4 at 2.58 and 2 at 2.59 Å) [ZrS₆ octahedron]", "Te": "6 S (1 at 2.62 and 5 at 2.65 Å) [TeS₆ octahedron, angles 86 to 94°]", "S1": "2 Zr at 2.58 Å and 1 Te at 2.65 Å", "S2": "1 Zr at 2.58 Å and 2 Te at 2.65 Å", "S3": "1 Zr at 2.58 Å and 2 Te at 2.65 Å", "S4": "2 Zr at 2.59 Å and 1 Te at 2.62 Å"}, "shortest_distances_of_other_pairs_Å": {"Zr–Zr": 3.73}, "lowest_mixture_of_other_formulas": [{"formula": "ZrS3", "space_group": "P2_1/m", "share_of_atoms": 0.667, "formation_energy_eV_per_atom": -1.439, "structure_is_from": "the Materials Project"}, {"formula": "S", "share_of_atoms": 0.167}, {"formula": "Te", "share_of_atoms": 0.167}], "energy_above_that_mixture_meV_per_atom": 106}, "notes_on_the_results": {"notes": ["The crystal's relaxation moved far from the starting structure.", "Through its 6 S, Zr shares edges with 2 Zr and 4 Te. Through its 6 S, Te shares edges with 4 Zr and 2 Te.", "The strongest bonds, judged by their lengths, form layers, and the shortest contact between those is S–S at 3.63 Å.", "No moments survive from a start with parallel spins.", "The band gap is direct, at the zone-boundary point k = (0, 0.5, 0). Here k is in the reciprocal axes of the conventional cell."]}, "run_times": {"relaxation_and_ground_state": ["The learned potential PET-MAD, first guess at the structure, which DFT may not use (12 atoms): 14 s on 4 vCPUs (AMD EPYC).", "r²SCAN+rVV10 single point, 2 runs (12 atoms): 11 s (24 k-points) and 17 s (30 k-points, spin-polarised) on 4 vCPUs.", "r²SCAN+rVV10 relaxation (12 atoms, 30 k-points, 7 steps): 25 s on 4 vCPUs (Intel Xeon).", "r²SCAN+rVV10 relaxation (12 atoms, 150 k-points, 2 steps): 12 s on 16 vCPUs (AMD EPYC).", "r²SCAN+rVV10 single point with band energies (12 atoms, 30 k-points, bands at 68 k-points): 10 s on 16 vCPUs (AMD EPYC).", "r²SCAN+rVV10 single point with band energies, 2 runs (12 atoms, 30 k-points): 16 s (bands at 20 k-points) and 22 s (bands at 23 k-points) on 4 vCPUs (Intel Xeon).", "r²SCAN+rVV10+SOC single point with band energies (12 atoms, 24 k-points, bands at 11 k-points): 11 s on 16 vCPUs (AMD EPYC).", "Together these used 16 vCPU-minutes."]}}